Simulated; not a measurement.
{"formula": "Y6P3SeS2", "space_group": "C2/m", "property": "electric field gradients and quadrupole couplings", "method": {"name": "r²SCAN", "program": "dft", "known_error": "In our tests on 74 crystals, 83 quadrupole couplings of various elements lay typically 10% from the measured ones, and within 25% four times in five, though small ones can be far off."}, "notes": ["The gradients are for atoms at rest. Vzz is the tensor's principal value of largest size. A coupling is the size of eQVzz/h, for the isotope's tabulated quadrupole moment Q (Stone, IAEA, INDC(NDS)-0833, 2021). A site's number counts its element's sites in the structure's order."], "caution": "Some of these results are doubtful; see the notes after them.", "values": {"sites": {"Y1": {"Vzz_1e21_V_per_m2": 0.47, "asymmetry": 0.02}, "Y2": {"Vzz_1e21_V_per_m2": -0.88, "asymmetry": 0.58}, "Y3": {"Vzz_1e21_V_per_m2": 1.05, "asymmetry": 0.33}, "P1": {"Vzz_1e21_V_per_m2": 0.82, "asymmetry": 0.27}, "P2": {"Vzz_1e21_V_per_m2": 0.56, "asymmetry": 0.46}, "Se": {"Vzz_1e21_V_per_m2": -1.28, "asymmetry": 0.8}, "S": {"Vzz_1e21_V_per_m2": -0.49, "asymmetry": 0.49, "Vzz_axis": "at 53° to its shortest bond (to Y)", "isotope": "33S", "quadrupole_coupling_size_MHz": 0.817, "highest_NQR_line_MHz": 0.425}}}, "structure": {"cell": {"a": 17.441, "b": 3.985, "c": 8.006, "beta": 103.58}, "sites": [["Y", "4i", 0.1648, 0, 0.0884], ["Y", "4i", 0.1716, 0, 0.5791], ["Y", "4i", 0.4983, 0, 0.763], ["P", "2a", 0, 0, 0], ["P", "4i", 0.3341, 0, 0.6675], ["Se", "2c", 0, 0, 0.5], ["S", "4i", 0.3328, 0, 0.1664]], "relaxed_in": "r²SCAN", "starting_structure": "a calculated one from the Alexandria database"}, "ground_state": {"method": "r²SCAN", "program": "dft", "energy_above_hull_meV_per_atom": 4, "magnetic_order": "none"}, "notes_on_the_results": {"notes": ["At S, a coarser mesh of k-points changes the gradient by 17%.", "By Löwdin's projections, S's p orbital along the axis of Vzz holds 1.60 electrons, and the two across it 1.60 each on average. These counts move charge from anions to cations, so they compare only between sites with like neighbours, and to about 0.03 electron. In our tests an imbalance of under 0.2 electron followed the gradient poorly.", "At Y1, Y2, Y3, P1, P2 and Se, a coarser mesh of k-points may change the gradient by up to a quarter, or by 0.04 × 10²¹ V/m² where it is small."]}, "run_times": {"this_property": ["r²SCAN single point with electric field gradients, 2 runs (12 atoms): 14 s (405 k-points) and 25 s (756 k-points) on 16 vCPUs (AMD EPYC).", "r²SCAN single point (12 atoms, 405 k-points): 18 s on 16 vCPUs (AMD EPYC).", "Together these used 15 vCPU-minutes."]}}